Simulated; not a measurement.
{"formula": "NaLaCoWO6", "space_group": "P2_1", "property": "Bader charges", "method": {"name": "r²SCAN+U (U = 2.3 eV on Co and 3 eV on W), with Bader's analysis of the density", "program": "our DFT code", "known_error": "In our tests on over 100 crystals, our DFT code's and VASP's mean charges of an element differed by 0.01 e in the median, and by about 0.3 e at most, in perchlorates, where our DFT code's match a calculation with all the electrons."}, "notes": ["Sites are numbered by element in the order of the structure's list, and are given only where an element's atoms differ by 0.05 e or more.", "A Bader charge is not an oxidation state: in a salt it's usually smaller, and in an alloy it also counts how the atoms share the space.", "Our own script averages the atoms' charges, and gives any maximum of the density on a bond between two like atoms of a non-metal or metalloid to those atoms.", "The values leave out spin–orbit coupling.", "The remaining notes are on the crystal's structure and ground state.", "In our tests on oxides, the gap in r²SCAN with a U missed measured ones by 0.5 eV on average, and was about as often too wide as too narrow.", "r²SCAN+U can choose the wrong magnetic order, or give one to a crystal that really has none.", "With a U, an order of the d orbitals can distort a crystal far more than it really does."], "values": {"mean_charges_e": {"Na": 0.9, "La": 2.17, "Co": 1.45, "W": 3.15, "O": -1.28}, "charges_of_unlike_sites_e": {"O1": -1.26, "O2": -1.26, "O3": -1.35, "O4": -1.19, "O5": -1.3, "O6": -1.31}, "mean_basin_volumes_Å3": {"Na": 8.4, "La": 17.1, "Co": 9.0, "W": 8.6, "O": 13.0}}, "structure": {"cell": {"a": 5.524, "b": 5.552, "c": 7.9, "beta": 90.35}, "sites": [["Na", "2a", 0.2409, 0, 0.4995], ["La", "2a", 0.2542, 0.9418, 0.9987], ["Co", "2a", 0.2514, 0.4725, 0.2544], ["W", "2a", 0.248, 0.4732, 0.7297], ["O", "2a", 0.0215, 0.7696, 0.2785], ["O", "2a", 0.0544, 0.751, 0.7161], ["O", "2a", 0.1752, 0.4874, 0.992], ["O", "2a", 0.3303, 0.4512, 0.5088], ["O", "2a", 0.4612, 0.2099, 0.7995], ["O", "2a", 0.4833, 0.1851, 0.202]], "relaxed_in": "r²SCAN+U (U = 2.3 eV on Co and 3 eV on W)", "starting_structure": "a calculated one from the Open Quantum Materials Database"}, "ground_state": {"method": "r²SCAN+U", "program": "our DFT code", "energy_above_hull_meV_per_atom": 0, "magnetic_order": "antiferromagnetic"}, "notes_on_the_results": {"notes": ["The remaining notes are on the crystal's structure and ground state.", "The crystal's relaxation began in space group P2_1/m with 20 atoms in the primitive cell, and didn't keep that symmetry."]}, "run_times": {"this_property": ["Our DFT code, r²SCAN+U single point with Bader charges (40 atoms, 80 k-points, spin-polarised): 3.1 min on 16 vCPUs (AMD EPYC)."]}}